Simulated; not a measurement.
{"formula": "Cs3Pu2Cl9", "space_group": "R-3c", "property": "orbital make-up of the electronic states", "method": {"name": "r²SCAN+U (U = 1 eV on Pu), with Löwdin's projections of the states", "program": "dft", "known_error": "We haven't tested it with a U on an f shell, and without a U another choice of orbitals often changes a share by 10 to 60% of itself, and typically moves a centre by 0.1 eV, or by 0.3 for an early metal's d and 0.7 for a metal's p."}, "notes": ["The DFT code projects the states on free atoms' orbitals, made orthogonal by Löwdin's method, and our own script averages over energy, so counts and shares are approximate.", "A shell's centre is the mean energy of the middle 80% of its filled states, over all its element's atoms, and its marks are the means around their 10% and 90% points. Its count includes its share of the bonds, so a formally empty shell has one too.", "Energies are from the valence-band top, and states are counted down to −12 eV, or −17 for Cs 5p, Pu 6d and Cl 3p. A shell may have gaps between its marks, so its centre is a mean and needn't be a level. Weight in a distant band can pull a mark far out, and the centre too.", "The U lowers the filled states of the shell that it acts on and raises the empty ones, so these figures depend on its size.", "In reality the 5f states of Pu are much changed by spin–orbit coupling and by correlation, which are left out, so their figures are only a rough guide.", "The shares of the highest filled and the lowest empty state are means over any states that are degenerate with them. Those within 0.3 eV can differ, since a flatter band nearby can outweigh that state.", "The rest of the states lies in shells that aren't named, such as most elements' outer s, or in no orbital, as between the atoms. Most metals' empty p shells aren't projected on, so their neighbours' counts and shares take in part of that weight.", "The empty d shell of Cs isn't projected on, so the other atoms' shares take in part of that weight.", "The d shell of Pu is wide enough to take in part of the neighbours' states, so its weight in the filled states can be too high.", "These states are calculated without spin–orbit coupling, which would split Cs 5p.", "The remaining notes are on the crystal's structure and ground state.", "With spin–orbit coupling a gap in r²SCAN+U is usually too narrow, so it needn't be nearer the real one than the gap without.", "r²SCAN+U can choose the wrong magnetic order, or give one to a crystal that really has none."], "caution": "The crystal's structure or ground state is in some doubt; see the notes after the results.", "structure": {"cell": {"a": 13.335, "c": 18.53}, "sites": [["Cs", "18e", 0.337, 0, 0.25], ["Pu", "12c", 0, 0, 0.1453], ["Cl", "18e", 0.8459, 0, 0.25], ["Cl", "36f", 0.0088, 0.1831, 0.4166]], "relaxed_in": "r²SCAN+U (U = 1 eV on Pu)", "starting_structure": "a calculated one from the Alexandria database"}, "values": {"filled_shells": {"Cs 5p": {"electrons_per_atom": 6.0, "centre_eV": -7.59, "lower_mark_eV": -7.7, "upper_mark_eV": -7.5}, "Pu 6d": {"electrons_per_atom": 1.8, "centre_eV": null, "lower_mark_eV": null, "upper_mark_eV": -2.4}, "Pu 5f": {"electrons_per_atom": 5.2, "centre_eV": -0.6, "lower_mark_eV": -2.4, "upper_mark_eV": -0.1}, "Cl 3p": {"electrons_per_atom": 5.5, "centre_eV": -2.66, "lower_mark_eV": -3.7, "upper_mark_eV": -1.9}}, "shares_within_0.3_eV_of_the_valence_band_top_percent": {"Pu 5f": 92, "Cl 3p": 7, "the rest": 1}, "shares_within_0.3_eV_of_the_conduction_band_bottom_percent": {"Pu 5f": 92, "Cl 3p": 6, "Pu 6d": 1, "the rest": 2}, "shares_of_the_highest_filled_state_percent": {"Pu 5f": 98, "Cl 3p": 2}, "shares_of_the_lowest_empty_state_percent": {"Pu 5f": 92, "Cl 3p": 4, "Pu 6d": 2, "the rest": 2}, "other_spins_edge_below_the_valence_band_top_eV": 1.76, "other_spins_edge_above_the_conduction_band_bottom_eV": 1.57, "top_and_bottom_have_opposite_spins": false}, "ground_state": {"method": "r²SCAN+U", "program": "dft", "energy_above_hull_meV_per_atom": 7, "magnetic_order": "ferromagnetic", "kind_of_order_is_decided_in_this_method": false}, "notes_on_the_results": {"notes": ["Part of Pu 6d lies far down, among the s bands, which pull its lower mark down to −15.0 eV, and can pull its centre too, which comes out at −5.66 eV, so neither is given as a value.", "The highest energy at which Cs 5p holds most of the states is −7.47 eV, and the next band begins 3.10 eV above that.", "The remaining notes are on the crystal's structure and ground state.", "The ground state's moments on plutonium are the spins alone, without the orbital moments that spin–orbit coupling brings. The real moments on plutonium, and their order, may be quite different, or they may vanish.", "The magnetic order is undecided, since the lowest states are too close to rank with confidence.", "An order of the f orbitals shifts atoms by up to 0.06 Å, which is averaged out in the structure that is given.", "The electrons with a U may settle in several states, and this is the lowest that a search found in this cell."]}, "run_times": {"this_property": ["r²SCAN+U single point with density of states (28 atoms, 3×3×3 k-mesh, 6×6×6 k-mesh for the density of states, spin-polarised): 6.8 min on 16 vCPUs (Intel Xeon)."]}}